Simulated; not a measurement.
{"formula": "PdSnSe", "space_group": "Pca2_1", "property": "relaxed structure and formation energy", "method": {"name": "r²SCAN", "program": "dft", "known_error": "On compounds other than oxides and halides in our tests, it missed measured formation enthalpies by 0.06 eV per atom and volumes by 1.6% on average. Its competing phases and elements may have used any of our builds. Put on one zero, their energies agreed within 0.13 meV per atom in nine of ten, but about one magnetic run in fifty ended in another state."}, "notes": ["A learned potential took the relaxation's first steps, and DFT finished it. No distortion of lower symmetry was looked for, except any that an order of spins or orbitals brings, so the crystal may be unstable against one.", "The values with spin–orbit coupling rest on a further run, with no atom moved. All the others leave it out.", "The hull is built from a list of measured and predicted phases of these elements, in the same method. Most of those were relaxed by a learned potential and then loosely by DFT, which in a few left the potential's cell as it was.", "In our tests the cohesive energies of 22 transition metals missed by 0.4 eV per atom on average, and a compound carries its elements' errors in proportion.", "The formation energy is relative to fcc Pd (ferromagnetic in r²SCAN, unlike the real metal; the moments lower that metal by about 10 meV per Pd atom), grey Sn and trigonal Se."], "caution": "Some of these results are doubtful; see the notes after them.", "values": {"formation_energy_eV_per_atom": -0.521, "energy_above_hull_meV_per_atom": 0, "cohesive_energy_eV_per_atom": 3.82, "band_gap_eV": 0.0, "states_at_fermi_level_per_eV_per_atom": 0.05, "unenhanced_sommerfeld_coefficient_mJ_per_K2_per_mol_of_atoms": 0.12, "density_g_per_cm3": 7.97, "volume_Å3_per_atom": 21.13, "magnetic_order": "none", "formation_energy_with_spin_orbit_eV_per_atom": -0.517, "band_gap_with_spin_orbit_eV": 0.0, "states_at_fermi_level_with_spin_orbit_per_eV_per_atom": 0.04, "dimensions_of_bonding": 3, "is_polar": true, "nearest_neighbours_Å": {"Pd–Se": 2.6, "Pd–Sn": 2.65}, "neighbours": {"Pd": "3 Se (2 at 2.60 and 1 at 2.62 Å) and 3 Sn (1 at 2.65 and 2 at 2.66 Å)", "Sn": "3 Pd (1 at 2.65 and 2 at 2.66 Å) and 1 Se at 2.65 Å [2 more Se at 3.56 to 3.57 Å]", "Se": "3 Pd (2 at 2.60 and 1 at 2.62 Å) and 1 Sn at 2.65 Å"}, "shortest_distances_of_other_pairs_Å": {"Sn–Sn": 3.57}, "lowest_mixture_of_other_formulas": [{"formula": "Pd2Sn", "space_group": "Pnma", "share_of_atoms": 0.5, "formation_energy_eV_per_atom": -0.528, "structure_is_from": "the Materials Project"}, {"formula": "SnSe2", "space_group": "P-3m1", "share_of_atoms": 0.5, "formation_energy_eV_per_atom": -0.426, "structure_is_from": "the Materials Project"}], "energy_above_that_mixture_meV_per_atom": -44}, "structure": {"cell": {"a": 6.337, "b": 6.347, "c": 6.303}, "sites": [["Pd", "4a", 0.0003, 0.2438, 0], ["Sn", "4a", 0.118, 0.6292, 0.1172], ["Se", "4a", 0.1255, 0.1298, 0.3757]], "relaxed_in": "r²SCAN", "before_relaxation": {"source": "a calculated one from the Alexandria database", "space_group": "Pca2_1", "cell": {"a": 6.387, "b": 6.372, "c": 6.363}, "sites": [["Pd", "4a", 0.0026, 0.2411, 0], ["Sn", "4a", 0.1199, 0.6298, 0.1182], ["Se", "4a", 0.1261, 0.1296, 0.3737]]}}, "notes_on_the_results": {"notes": ["The states at the Fermi level are averaged over about 0.1 eV. Its bands overlap so little that this average may be what gives it most of them, so they and the Sommerfeld coefficient are only rough.", "Through its 3 Se, Pd shares corners with 6 Pd (Pd–Se–Pd 116 to 118°). That count leaves out Sn.", "Another structure of this formula, one built by analogy with a form of PtSnSe, in space group P2_13, lies 10 meV per atom above the crystal.", "The relaxed crystal is itself among the listed phases, one from our own calculations.", "No lower state came from starting with parallel spins.", "It has no gap, as the valence and conduction bands overlap, by at least 0.08 eV.", "With spin–orbit coupling it has no gap, as the valence and conduction bands overlap by at least 0.11 eV. Without it there is none, as they overlap by at least 0.08 eV. The two overlaps come from different k-points, so a change in them needn't all be the coupling's.", "Its bands, in r²SCAN, touch or overlap only slightly, and that functional can close a real gap."]}, "run_times": {"relaxation_and_ground_state": ["The learned potential PET-MAD, first guess at the structure, which DFT may not use (12 atoms): 10 s on 4 vCPUs (Intel Xeon).", "r²SCAN single point, 4 runs (12 atoms): from 18 s (36 k-points, spin-polarised) to 41 s (128 k-points, spin-polarised, light settings) on 4 vCPUs, summing to 1.9 min.", "r²SCAN single point (12 atoms, 360 k-points): 14 s on 16 vCPUs (AMD EPYC).", "r²SCAN relaxation (12 atoms, 150 k-points, 5 steps): 15 s on 16 vCPUs (AMD EPYC).", "r²SCAN single point with band energies, 2 runs (12 atoms, 200 k-points): 27 s (bands at 184 k-points) and 42 s (bands at 523 k-points) on 16 vCPUs (AMD EPYC).", "r²SCAN single point with band energies, 2 runs (12 atoms, 200 k-points): 35 s (bands at 31 k-points) and 37 s (bands at 23 k-points) on 4 vCPUs (AMD EPYC).", "r²SCAN single point with density of states (12 atoms, 5×5×5 k-mesh, 10×10×10 k-mesh for the density of states): 41 s on 16 vCPUs (AMD EPYC).", "r²SCAN+SOC single point with density of states (12 atoms, 5×5×5 k-mesh, 10×10×10 k-mesh for the density of states): 5.6 min on 16 vCPUs (AMD EPYC).", "r²SCAN+SOC single point with band energies (12 atoms, 5×5×5 k-mesh, bands at 15 k-points): 30 s on 16 vCPUs (AMD EPYC).", "Together these used 2.5 vCPU-hours."]}}